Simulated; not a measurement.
{"formula": "Tl2GaCrO6", "space_group": "C2/m", "property": "plasma frequency and Fermi velocity", "method": {"name": "r²SCAN", "program": "The DFT code and BoltzTraP2 26.3.1", "known_error": "In our tests on 28 metals, its plasma frequencies missed the measured ones by 13% in the median and were mostly too high, most of all in the magnets Fe and FeSn, at 1.7 and 2.6 times the measured."}, "notes": ["BoltzTraP2 interpolated the bands from 1288 irreducible k-points. The sums over the Fermi surface are at 300 K, without spin–orbit coupling, averaged over magnetic domains. The plasma frequency is Drude's, unscreened. All electrons are taken to have one mean free path λ, which isn't calculated. Correlations that make electrons heavier are left out.", "These are the figures of the magnetic order that is given, and can change much with that order.", "The remaining notes are on the crystal's structure and ground state.", "Without a U, r²SCAN can turn an insulating oxide or halide with moments into a metal.", "r²SCAN can give a metal moments that are too large, or that the real one lacks, and can choose the wrong order."], "caution": "Some of these results are doubtful; see the notes after them.", "structure": {"cell": {"a": 9.372, "b": 5.448, "c": 5.291, "beta": 124.08}, "sites": [["Tl", "4i", 0.2501, 0, 0.7714], ["Ga", "2a", 0, 0, 0], ["Cr", "2d", 0, 0.5, 0.5], ["O", "4i", 0.2522, 0, 0.3736], ["O", "8j", 0.0661, 0.2496, 0.817]], "relaxed_in": "r²SCAN", "starting_structure": "a calculated one from the Alexandria database"}, "values": {"plasma_frequency_eV": 0.41, "rms_fermi_velocity_1e5_m_per_s": 1.87, "resistivity_times_mean_free_path_1e-16_ohm_m2": 759, "lowest_plasma_frequency_eV": 0.4, "highest_plasma_frequency_eV": 0.43, "resistivity_times_mean_free_path_along_best_axis_1e-16_ohm_m2": 674, "resistivity_times_mean_free_path_along_worst_axis_1e-16_ohm_m2": 851}, "ground_state": {"method": "r²SCAN", "program": "dft", "energy_above_hull_meV_per_atom": 131, "magnetic_order": "antiferromagnetic"}, "notes_on_the_results": {"notes": ["The plasma frequency is 0.43 eV along b, 0.42 at 5° from [10−1] and 0.40 at 25° from the normal to the ab plane, with a root mean square of 0.41. On their own k-mesh, these sums have 0.021 states per eV and atom at the Fermi level.", "The resistivity times λ is 674 × 10⁻¹⁶ Ω m² at 7° from the normal to the bc plane, 771 along b and 851 at 7° from c, with a harmonic mean of 759.", "In this method it has few carriers, whose number rests on a slight overlap of the bands, so these figures are only rough."]}, "run_times": {"this_property": ["r²SCAN single point with band energies, 6 runs (20 atoms, 450 k-points, spin-polarised): from 28 s (bands at 176 k-points) to 84 s (bands at 470 k-points) on 16 vCPUs, summing to 5.0 min.", "BoltzTraP2, band interpolation and Boltzmann transport, 3 runs (20 atoms, 6 bands): from 2 s (176 irreducible k-points) to 7 s (1,288 irreducible k-points) on 4 vCPUs (AMD EPYC), summing to 11 s.", "Together these used 80 vCPU-minutes."]}}